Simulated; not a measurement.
{"formula": "BaLaAuSe3", "space_group": "Cmcm", "property": "Mössbauer parameters", "of": {"nucleus": "197Au"}, "method": {"name": "r²SCAN+rVV10", "program": "dft", "known_error": "Those of linear gold(I) were 11 to 38% too small, and those of square-planar gold(III) up to 1.9 mm/s off, most of all where the measured one is near zero."}, "notes": ["Spin–orbit coupling is left out, which can move the gradients at and beside Au. In our tests it moved some heavy elements' by next to nothing, and Bi's in Bi₂Se₃ by over half.", "The remaining notes are on the crystal's structure and ground state.", "The gap in r²SCAN+rVV10 is typically 20 to 30% too narrow, by our tests."], "structure": {"cell": {"a": 4.333, "b": 14.15, "c": 11.041}, "sites": [["Ba", "4c", 0, 0.2496, 0.25], ["La", "4a", 0, 0, 0], ["Au", "4c", 0, 0.5336, 0.25], ["Se", "4c", 0, 0.9194, 0.25], ["Se", "8f", 0, 0.3569, 0.5598]], "relaxed_in": "r²SCAN+rVV10", "starting_structure": "a calculated one from the Open Quantum Materials Database"}, "values": {"sites": {"Au": {"isomer_shift_mm_per_s": null, "quadrupole_splitting_mm_per_s": -1.11, "Vzz_1e21_V_per_m2": -9.52, "asymmetry": 0.78, "Vzz_axis": "along c"}}}, "ground_state": {"method": "r²SCAN+rVV10", "program": "dft", "energy_above_hull_meV_per_atom": 9, "magnetic_order": "none"}, "notes_on_the_results": {"notes": ["The parameters are for atoms at rest. Velocities are for the γ ray of 77.3 keV. The splitting has the sign of eQVzz, for the ground level's tabulated quadrupole moment Q of +547 mb (Stone, IAEA, INDC(NDS)-0833, 2021).", "At Au the isomer shift comes out as −1.07 mm/s.", "By Löwdin's projections in the DFT code, Au's d orbitals hold 9.72 electrons, and dxy + dx²−y² − (dxz + dyz)/2 − dz² is +0.02, with z along the axis of Vzz. These counts move charge from anions to cations, so they compare only between sites with like neighbours, and to about 0.03 electron. A positive imbalance makes Vzz more positive, but uneven p orbitals, which aren't counted, often outweigh it.", "The isomer shift is against a source in Pt, from the density at the nucleus by a straight line that is fitted to the measured shifts of 12 sites. It misses those by nearly a fifth of their range, so the shift isn't given as a value."]}, "run_times": {"this_property": ["r²SCAN+rVV10 single point with electric field gradients (12 atoms, 108 k-points): 19 s on 4 vCPUs (Intel Xeon).", "r²SCAN+rVV10 single point (12 atoms, 108 k-points): 34 s on 4 vCPUs (AMD EPYC).", "Together these used 3.5 vCPU-minutes."]}}